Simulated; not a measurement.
{"formula": "MnGa2Cl8", "space_group": "C2/m", "property": "refractive index and optical absorption", "method": {"name": "r²SCAN+U+rVV10 by independent particles, moved to HSE06's gap, without excitons, local fields, phonons or spin–orbit coupling", "program": "dft", "known_error": "We have no test on magnets, and in our tests on 54 other crystals with direct gaps over 1.2 eV, it missed the refractive index measured below the gap by 3% on average."}, "notes": ["In a magnet one shift for all transitions is crude, and those within an ion's own shell, which colour many such crystals, are missing. Local fields would lower the index and the absorption most for light polarised perpendicular to its chains.", "The onsets share the error of HSE06's gap. We have no test on such salts of divalent manganese, and in our tests on ten ionic halides without moments, to which it gave 4 to 6 eV, HSE06 was 1.1 to 2.6 eV narrower than the measured band gap.", "The remaining notes are on the crystal's structure and ground state.", "In our tests on five chlorides and bromides, the gap in r²SCAN with a U was up to 1.5 eV too narrow.", "r²SCAN+U+rVV10 can choose the wrong magnetic order, or give one to a crystal that really has none."], "structure": {"cell": {"a": 12.615, "b": 7.573, "c": 5.987, "beta": 94.26}, "sites": [["Mn", "2a", 0, 0, 0], ["Ga", "4i", 0.1815, 0, 0.6282], ["Cl", "4i", 0.1723, 0, 0.2595], ["Cl", "4i", 0.3451, 0, 0.7434], ["Cl", "8j", 0.0892, 0.2225, 0.7574]], "relaxed_in": "r²SCAN+U+rVV10 (U = 1.7 eV on Mn)", "starting_structure": "a calculated one, made by putting other elements into a structure from the Materials Project or the Crystallography Open Database and relaxing it with the learned potential PET-OMat"}, "values": {"refractive_index_at_long_wavelengths": 1.74, "electronic_permittivity": 3.04, "refractive_index_at_589_nm": 1.77, "refractive_index_at_589_nm_by_polarisation": {"along b": 1.73, "at 35° from c": 1.78, "at 31° from a": 1.8}, "birefringence_at_long_wavelengths": 0.059, "birefringence_at_589_nm": 0.063, "abbe_number": 41, "onset_of_direct_absorption_at_1_per_μm_eV": 5.4, "onset_above_band_gap_eV": 0.45, "onset_of_direct_absorption_at_10_per_μm_eV": 6.01, "direct_absorption_at_589_nm_per_μm": 0, "efficiency_of_an_ideal_solar_cell_0.5_μm_thick_by_direct_absorption_percent": 0.0}, "ground_state": {"method": "r²SCAN+U+rVV10", "program": "dft", "energy_above_hull_meV_per_atom": 8, "magnetic_order": "antiferromagnetic"}, "notes_on_the_results": {"notes": ["Every transition is moved up by 0.89 eV, which makes the least direct gap 4.95 eV, as in HSE06. That is also its band gap.", "The transition across r²SCAN+U+rVV10's least direct gap is forbidden or nearly so: its Kane energy 2|p|²/m is under 0.01 eV. The first transition at that point whose mean Kane energy is 1 eV or more lies 0.60 eV higher.", "Direct absorption that is under 1 per μm, but can still matter in a thick piece, begins at the least direct gap of 4.95 eV.", "Some polarisation reaches 1 per μm at 5.36 eV, and at 5.77 eV all of them do, a spread of 0.40 eV. The first polarisation lies at 34° from c and the last along a, 59° apart.", "Up to 12 eV, the mean ε₂, smoothed by 0.1 eV, has a peak of 4.4 at 10.9 eV.", "The remaining notes are on the crystal's structure and ground state.", "The crystal lies 8 meV per atom above another structure of this formula, one from Alexandria in space group C2/c."]}, "run_times": {"this_property": ["HSE06 single point with band energies (22 atoms, 12 k-points, bands at 4 k-points, spin-polarised): 23 s on 16 vCPUs (AMD EPYC).", "r²SCAN+U+rVV10 single point with independent-particle optics (22 atoms, 75 k-points, 210 bands, k·p interpolation between the k-points, spin-polarised): 46 s on 16 vCPUs (AMD EPYC).", "r²SCAN+U+rVV10 single point with independent-particle optics (22 atoms, 75 k-points, 1 k-point for the optics, 61 empty bands, spin-polarised): 2.5 min on 16 vCPUs (Intel Xeon).", "Together these used 58 vCPU-minutes."]}}